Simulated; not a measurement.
{"formula": "NiIrZnIn", "space_group": "F-43m", "property": "optical response and colour of a metal", "method": {"name": "r²SCAN", "program": "dft", "known_error": "In our tests on 21 metals, its reflectance near 633 nm missed the measured one by 4 percentage points in the median, but by 19 to 28 in copper, TiN and AuAl₂, and in an earlier test by 38 in VN."}, "notes": ["The spectrum is that of independent particles, without local fields or spin–orbit coupling. The free electrons' damping isn't calculated, but taken as 0.1 eV. The transitions between bands are smeared by 0.1 eV, and their lifetimes, which would smooth peaks and dips, are left out.", "A reflectance is a flat surface's at normal incidence, and the colour is that of its mirror reflection in daylight. They and ε are means over polarisations. The film is free-standing and has that mean ε, and the sunlight is AM1.5G. The sphere is far smaller than the wavelength, and a value for a range is a mean over photon energy.", "These are the figures of the magnetic order that is given, and can change much with that order. The plasma energy and colour can be far off if the moments are false.", "The lowest plasmon is taken as the first energy at which ε₁ rises through zero with an ε₂ under 2, or under 5 if that zero is sharp. The strongest peak of energy loss can lie far higher. Over 8 eV ε₁ often grazes zero, so the plasmon can be many eV wide, and another zero could have counted. Its energy hasn't been tested against measurement."], "caution": "The crystal's structure or ground state is in some doubt; see the notes after the results.", "values": {"unscreened_plasma_energy_of_free_electrons_eV": 5.82, "lowest_plasmon_eV": 13.27, "interband_onset_eV": null, "reflectance_percent": {"450 nm": 51, "550 nm": 54, "633 nm": 57, "650 nm": 57}, "permittivity_at_633_nm": {"ε1": -4.5, "ε2": 17}, "interband_ε2": {"0.5 eV": 37, "0.75 eV": 30, "1 eV": 20, "1.25 eV": 18, "1.5 eV": 18, "2 eV": 16, "3 eV": 8.8, "5 eV": 10}, "plasmonic_quality_−ε1/ε2_at_633_nm": 0.26, "colour_CIELAB": {"L*": 79, "a*": 1, "b*": 3, "C*": 3}, "sunlight_absorbed_by_an_opaque_piece_percent": 39, "daylight_through_a_10_nm_film_percent": 28, "absorption_of_a_small_sphere_in_water_um2_per_um3": {"400 to 700 nm": 21, "700 to 1350 nm": 6.6}, "mean_interband_ε2_from_800_to_2500_nm": 24}, "structure": {"cell": {"a": 6.145}, "sites": [["Ni", "4a", 0, 0, 0], ["Ir", "4b", 0.5, 0.5, 0.5], ["Zn", "4c", 0.25, 0.25, 0.25], ["In", "4d", 0.75, 0.75, 0.75]], "relaxed_in": "r²SCAN", "starting_structure": "a calculated one from the Alexandria database"}, "ground_state": {"method": "r²SCAN", "program": "dft", "energy_above_hull_meV_per_atom": 79, "magnetic_order": "ferromagnetic", "kind_of_order_is_decided_in_this_method": false}, "notes_on_the_results": {"notes": ["The mean ε₁ first rises through zero at 3.47 eV, but with an ε₂ of 6.5 that is too damped to count as a plasmon. The lowest zero that is sharp, or has little loss, is the plasmon at 13.27 eV.", "Up to 8 eV, the mean ε₂ of the transitions between bands has local peaks of 10 at 5.0 eV and 11 at 7.3 eV. It is already over 1 at 0.3 eV, the lowest energy that is looked at, so no onset is given. A clear window, in which it stays under 1 just above the plasmon, is looked for only where the plasmon lies under 5 eV.", "Between 0.5 and 5 eV, a small sphere of it in water absorbs with its most prominent peak at 3.37 eV, where its cross-section for each volume is 45 μm² per μm³ and ε is −0.64 + 6.8i. The sphere's plasmon needs ε₁ near −3.5 and a small ε₂.", "The remaining notes are on the crystal's structure and ground state.", "The magnetic order is undecided, since the lowest states are too close to rank with confidence. DFT often gives a metal weak moments that the real one lacks, so this one's may not be real."]}, "run_times": {"this_property": ["r²SCAN single point with independent-particle optics (4 atoms, 16×16×16 k-mesh, 61 bands, k·p interpolation between the k-points, spin-polarised): 59 s on 4 vCPUs (AMD EPYC)."]}}